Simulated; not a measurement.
{"formula": "Ba4Sb2O9", "space_group": "P6_3/mmc", "property": "Mössbauer parameters", "of": {"nucleus": "121Sb"}, "method": {"name": "r²SCAN", "program": "dft", "known_error": "In our tests its isomer shifts missed 16 measured ones by 0.5 mm/s on average, and its quadrupole couplings missed 83 measured ones of various elements, three of them Sb's, by 10% in the median."}, "notes": ["The parameters are for atoms at rest. Velocities are for the γ ray of 37.13 keV. The coupling is eQVzz, for the ground level's tabulated quadrupole moment Q of −543 mb (Stone, IAEA, INDC(NDS)-0833, 2021).", "The isomer shift is against InSb, from the density at the nucleus by a straight line that is fitted to the measured shifts of 16 sites. In our tests that line put InSb itself at +0.47 mm/s, and not at zero. How well it ranks similar crystals hasn't been tested.", "Spin–orbit coupling is left out, which can move the gradients at and beside Sb. In our tests it moved some heavy elements' by next to nothing, and Bi's in Bi₂Se₃ by over half.", "The remaining notes are on the crystal's structure and ground state.", "A real form can lie above another if it is made at high pressure or temperature. DFT can also misrank two forms, as r²SCAN puts rutile above anatase, and hcp Co above bcc.", "The gap in r²SCAN is typically 20 to 30% too narrow, by our tests."], "values": {"sites": {"Sb": {"isomer_shift_mm_per_s": 7.36, "quadrupole_coupling_mm_per_s": -4.37, "Vzz_1e21_V_per_m2": 9.96, "asymmetry": 0, "Vzz_axis": "along c"}}}, "structure": {"cell": {"a": 6.022, "c": 16.862}, "sites": [["Ba", "2a", 0, 0, 0], ["Ba", "2b", 0, 0, 0.25], ["Ba", "4f", "1/3", "2/3", 0.1288], ["Sb", "4f", "1/3", "2/3", 0.6633], ["O", "6h", 0.5199, 0.0398, 0.25], ["O", "12k", 0.1712, 0.3424, 0.6104]], "relaxed_in": "r²SCAN", "starting_structure": "a calculated one from the Materials Project"}, "ground_state": {"method": "r²SCAN", "program": "dft", "energy_above_hull_meV_per_atom": 16, "magnetic_order": "none"}, "notes_on_the_results": {"notes": ["By Löwdin's projections, Sb's valence shell holds 0.98 s and 1.84 p electrons, of which the p orbital along the axis of Vzz holds 0.60 electrons, and the two across it 0.62 each on average. These counts move charge from anions to cations, so they compare only between sites with like neighbours, and to about 0.03 electron. In our tests an imbalance of under 0.2 electron followed the gradient poorly. In a few test crystals an s electron was worth about −19 mm/s of shift, and a p electron +1.", "The remaining notes are on the crystal's structure and ground state.", "The crystal lies 16 meV per atom above another structure of this formula, one built by analogy with a form of Ba₄Ta₂O₉, in space group P6_3/m."]}, "run_times": {"this_property": ["r²SCAN single point with electric field gradients (30 atoms, 108 k-points): 9 s on 16 vCPUs (AMD EPYC).", "r²SCAN single point (30 atoms, 108 k-points): 12 s on 16 vCPUs (AMD EPYC).", "Together these used 5.6 vCPU-minutes."]}}